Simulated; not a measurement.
{"material": "amorphous Si₀.₇Mg₀.₃O₁.₇ on GaN", "family": "amorphous insulators on GaN and silicon carbide", "design": {"channel": "GaN", "host": "Si", "guest": "Mg", "share": 0.3, "nitrogen": 0}, "what": "one periodic stack of amorphous Si₀.₇Mg₀.₃O₁.₇ and GaN(0001), with two interfaces", "formula": "Ga120Mg14H18N120O89Si33", "method": "Quenched from the melt with the learned potential PET-MAD, and partly relaxed in r²SCAN with the channel's inner planes held. The barriers use this stack's line-up, HSE06 edges for the channel, and dielectric-dependent PBE0 edges for the vibrating glass. The channel is two mirrored halves, whose backs are capped with hydrogen and face each other across a gap.", "check_against_measurements": {"summary": "Barriers for holes were compared with 18 photoemission values from three groups, mostly of simple oxides on GaN. A change of insulator within one group's values was 0.63 eV off, against 1.03 eV for predicting no change, but among the metal oxides alone it was hardly better than predicting no change. Barriers for electrons failed the same check (1.6 eV off, no better than no change), and oxynitrides, the interface's own dipole and the other properties are unchecked.", "properties": {"barrier for holes": {"bar": "missed, with an error in a change of 0.63 eV, where 0.5 was allowed and predicting no change gives 1.03", "least_change_taken_as_resolved": "0.65 eV"}}, "failed": {"barrier for electrons": "an error in a change of 1.63 eV, against a bar of 0.50 and 1.60 for predicting no change"}}, "known_limit": "Against 12 measured cases on GaN and SiC, ten of this method's conduction edges were within about 0.8 eV, as often high as low. MgO's was about 3 eV too low, and that of an oxide of Al and Ti 1.5 eV too high. So a change in the barrier for electrons between insulators was no better than predicting none.", "caveats": ["By our own rule, a cell is partly crystallised if its cations' strongest Bragg peak is over half a perfect crystal's. Glassy ones have 0.15 to 0.4 of it, and some lie between.", "The hybrid's gaps of these glasses can miss those of real films by about 2 eV either way. Silica's is 9.9 eV against a measured 8.9 (Afanas'ev and Stesmans, 2000), and MgO's barriers on GaN are 2.3 eV for holes and 0.1 for electrons, against a measured 1.2 and 2.8 (Supardan and colleagues, 2019)."], "against_photoemission": "This very pair wasn't compared. In the check's SiO₂ on GaN, the barrier for holes is within 0.1 eV of the median of 2 series of measurements (whose values span 1.2 eV). This design may miss by another amount.", "quench_ps": 13.8, "partly_crystallised": false, "strongest_bragg_peak_of_the_cations": 0.234, "barriers_ev": {"electrons": 3.747, "holes": 1.543}, "r2scan_gap_at_one_k_point_ev": 1.511, "largest_force_left_ev_angstrom": 0.12, "structure_from_learned_potential": {"lattice_angstrom": [[9.567, 5.524, 0.0], [-9.567, 5.524, 0.0], [0.0, 0.0, 47.981]], "sites_fractional": [["Ga", 0.9973, 0.5002, 0.5882], ["Ga", 0.1682, 0.8292, 0.5859], ["Ga", 0.9984, 0.0002, 0.5831], ["Ga", 0.1684, 0.3348, 0.5846], ["Ga", 0.3327, 0.6643, 0.5827], ["Ga", 0.3331, 0.1649, 0.578], ["Ga", 0.4973, 0.4952, 0.586], ["Ga", 0.6619, 0.83, 0.5862], ["Ga", 0.5004, 0.9962, 0.5865], ["Ga", 0.6632, 0.3326, 0.587], ["Ga", 0.8408, 0.6749, 0.5882], ["Ga", 0.8341, 0.1653, 0.5785], ["N", 0.1604, 0.6597, 0.5711], ["N", 0.3351, 0.9988, 0.5713], ["N", 0.1665, 0.1667, 0.5707], ["N", 0.3345, 0.4976, 0.571], ["N", 0.5017, 0.8336, 0.5704], ["N", 0.5002, 0.3315, 0.5702], ["N", 0.6675, 0.6642, 0.5735], ["N", 0.8285, 0.9967, 0.5704], ["N", 0.6661, 0.1667, 0.5729], ["N", 0.8302, 0.5011, 0.574], ["N", 0.0054, 0.8355, 0.5713], ["N", 0.9994, 0.3351, 0.5718], ["Ga", 0.1651, 0.6653, 0.5309], ["Ga", 0.3332, 0.9976, 0.5303], ["Ga", 0.1655, 0.1668, 0.5298], ["Ga", 0.3343, 0.5001, 0.5306], ["Ga", 0.5009, 0.8336, 0.5306], ["Ga", 0.5017, 0.335, 0.5299], ["Ga", 0.6674, 0.6664, 0.532], ["Ga", 0.8318, 0.9979, 0.5297], ["Ga", 0.6645, 0.1666, 0.5308], ["Ga", 0.8335, 0.501, 0.5323], ["Ga", 0.0008, 0.8325, 0.531], ["Ga", 0.0014, 0.3361, 0.5304], ["N", 0.0, 0.5, 0.5173], ["N", 0.1667, 0.8333, 0.5173], ["N", 0.0, 0.0, 0.5173], ["N", 0.1667, 0.3333, 0.5173], ["N", 0.3333, 0.6667, 0.5173], ["N", 0.3333, 0.1667, 0.5173], ["N", 0.5, 0.5, 0.5173], ["N", 0.6667, 0.8333, 0.5173], ["N", 0.5, 0.0, 0.5173], ["N", 0.6667, 0.3333, 0.5173], ["N", 0.8333, 0.6667, 0.5173], ["N", 0.8333, 0.1667, 0.5173], ["Ga", 0.0, 0.5, 0.4765], ["Ga", 0.1667, 0.8333, 0.4765], ["Ga", 0.0, 0.0, 0.4765], ["Ga", 0.1667, 0.3333, 0.4765], ["Ga", 0.3333, 0.6667, 0.4765], ["Ga", 0.3333, 0.1667, 0.4765], ["Ga", 0.5, 0.5, 0.4765], ["Ga", 0.6667, 0.8333, 0.4765], ["Ga", 0.5, 0.0, 0.4765], ["Ga", 0.6667, 0.3333, 0.4765], ["Ga", 0.8333, 0.6667, 0.4765], ["Ga", 0.8333, 0.1667, 0.4765], ["N", 0.1667, 0.6667, 0.4632], ["N", 0.3333, 1.0, 0.4632], ["N", 0.1667, 0.1667, 0.4632], ["N", 0.3333, 0.5, 0.4632], ["N", 0.5, 0.8333, 0.4632], ["N", 0.5, 0.3333, 0.4632], ["N", 0.6667, 0.6667, 0.4632], ["N", 0.8333, 1.0, 0.4632], ["N", 0.6667, 0.1667, 0.4632], ["N", 0.8333, 0.5, 0.4632], ["N", 0.0, 0.8333, 0.4632], ["N", 1.0, 0.3333, 0.4632], ["Ga", 0.1667, 0.6667, 0.4224], ["Ga", 0.3333, 1.0, 0.4224], ["Ga", 0.1667, 0.1667, 0.4224], ["Ga", 0.3333, 0.5, 0.4224], ["Ga", 0.5, 0.8333, 0.4224], ["Ga", 0.5, 0.3333, 0.4224], ["Ga", 0.6667, 0.6667, 0.4224], ["Ga", 0.8333, 1.0, 0.4224], ["Ga", 0.6667, 0.1667, 0.4224], ["Ga", 0.8333, 0.5, 0.4224], ["Ga", 0.0, 0.8333, 0.4224], ["Ga", 1.0, 0.3333, 0.4224], ["N", 0.0, 0.5, 0.409], ["N", 0.1667, 0.8333, 0.409], ["N", 0.0, 0.0, 0.409], ["N", 0.1667, 0.3333, 0.409], ["N", 0.3333, 0.6667, 0.409], ["N", 0.3333, 0.1667, 0.409], ["N", 0.5, 0.5, 0.409], ["N", 0.6667, 0.8333, 0.409], ["N", 0.5, 0.0, 0.409], ["N", 0.6667, 0.3333, 0.409], ["N", 0.8333, 0.6667, 0.409], ["N", 0.8333, 0.1667, 0.409], ["Ga", 0.0, 0.5, 0.3682], ["Ga", 0.1667, 0.8333, 0.3682], ["Ga", 0.0, 0.0, 0.3682], ["Ga", 0.1667, 0.3333, 0.3682], ["Ga", 0.3333, 0.6667, 0.3682], ["Ga", 0.3333, 0.1667, 0.3682], ["Ga", 0.5, 0.5, 0.3682], ["Ga", 0.6667, 0.8333, 0.3682], ["Ga", 0.5, 0.0, 0.3682], ["Ga", 0.6667, 0.3333, 0.3682], ["Ga", 0.8333, 0.6667, 0.3682], ["Ga", 0.8333, 0.1667, 0.3682], ["N", 0.1667, 0.6667, 0.3549], ["N", 0.3333, 1.0, 0.3549], ["N", 0.1667, 0.1667, 0.3549], ["N", 0.3333, 0.5, 0.3549], ["N", 0.5, 0.8333, 0.3549], ["N", 0.5, 0.3333, 0.3549], ["N", 0.6667, 0.6667, 0.3549], ["N", 0.8333, 1.0, 0.3549], ["N", 0.6667, 0.1667, 0.3549], ["N", 0.8333, 0.5, 0.3549], ["N", 0.0, 0.8333, 0.3549], ["N", 1.0, 0.3333, 0.3549], ["H", 0.3333, 1.0, 0.3336], ["H", 0.1667, 0.1667, 0.3336], ["H", 0.3333, 0.5, 0.3336], ["H", 0.5, 0.8333, 0.3336], ["H", 0.6667, 0.6667, 0.3336], ["H", 0.6667, 0.1667, 0.3336], ["H", 0.8333, 0.5, 0.3336], ["H", 0.0, 0.8333, 0.3336], ["H", 1.0, 0.3333, 0.3336], ["Ga", 0.0036, 0.4969, 0.0025], ["Ga", 0.1663, 0.8342, 0.9997], ["Ga", 0.0009, 0.0036, 0.9978], ["Ga", 0.1664, 0.3338, 0.0032], ["Ga", 0.3387, 0.6716, 0.0029], ["Ga", 0.3315, 0.1648, 0.0], ["Ga", 0.4972, 0.5008, 0.9989], ["Ga", 0.6689, 0.8328, 0.9976], ["Ga", 0.49, 0.9952, 0.0004], ["Ga", 0.6684, 0.3323, 0.0012], ["Ga", 0.8346, 0.6608, 0.9975], ["Ga", 0.8302, 0.163, 0.0033], ["N", 0.166, 0.6661, 0.0131], ["N", 0.33, 0.9986, 0.0149], ["N", 0.1665, 0.1659, 0.0138], ["N", 0.3327, 0.5002, 0.0146], ["N", 0.5081, 0.84, 0.0141], ["N", 0.5011, 0.335, 0.0119], ["N", 0.669, 0.6651, 0.0114], ["N", 0.833, 0.9963, 0.0134], ["N", 0.6608, 0.1619, 0.0133], ["N", 0.8367, 0.4985, 0.0138], ["N", 0.9965, 0.8329, 0.0109], ["N", 0.9962, 0.3313, 0.0155], ["Ga", 0.1668, 0.6673, 0.0544], ["Ga", 0.3332, 1.0, 0.0546], ["Ga", 0.1664, 0.1654, 0.0542], ["Ga", 0.3339, 0.5, 0.0548], ["Ga", 0.5028, 0.8356, 0.0544], ["Ga", 0.4996, 0.3336, 0.0536], ["Ga", 0.6674, 0.6668, 0.0529], ["Ga", 0.8333, 0.9981, 0.0539], ["Ga", 0.6652, 0.1656, 0.0543], ["Ga", 0.8337, 0.5004, 0.0544], ["Ga", 0.9992, 0.8335, 0.0529], ["Ga", 0.9995, 0.3333, 0.0556], ["N", 0.0, 0.5, 0.0675], ["N", 0.1667, 0.8333, 0.0675], ["N", 0.0, 0.0, 0.0675], ["N", 0.1667, 0.3333, 0.0675], ["N", 0.3333, 0.6667, 0.0675], ["N", 0.3333, 0.1667, 0.0675], ["N", 0.5, 0.5, 0.0675], ["N", 0.6667, 0.8333, 0.0675], ["N", 0.5, 0.0, 0.0675], ["N", 0.6667, 0.3333, 0.0675], ["N", 0.8333, 0.6667, 0.0675], ["N", 0.8333, 0.1667, 0.0675], ["Ga", 0.0, 0.5, 0.1083], ["Ga", 0.1667, 0.8333, 0.1083], ["Ga", 0.0, 0.0, 0.1083], ["Ga", 0.1667, 0.3333, 0.1083], ["Ga", 0.3333, 0.6667, 0.1083], ["Ga", 0.3333, 0.1667, 0.1083], ["Ga", 0.5, 0.5, 0.1083], ["Ga", 0.6667, 0.8333, 0.1083], ["Ga", 0.5, 0.0, 0.1083], ["Ga", 0.6667, 0.3333, 0.1083], ["Ga", 0.8333, 0.6667, 0.1083], ["Ga", 0.8333, 0.1667, 0.1083], ["N", 0.1667, 0.6667, 0.1216], ["N", 0.3333, 1.0, 0.1216], ["N", 0.1667, 0.1667, 0.1216], ["N", 0.3333, 0.5, 0.1216], ["N", 0.5, 0.8333, 0.1216], ["N", 0.5, 0.3333, 0.1216], ["N", 0.6667, 0.6667, 0.1216], ["N", 0.8333, 1.0, 0.1216], ["N", 0.6667, 0.1667, 0.1216], ["N", 0.8333, 0.5, 0.1216], ["N", 0.0, 0.8333, 0.1216], ["N", 1.0, 0.3333, 0.1216], ["Ga", 0.1667, 0.6667, 0.1624], ["Ga", 0.3333, 1.0, 0.1624], ["Ga", 0.1667, 0.1667, 0.1624], ["Ga", 0.3333, 0.5, 0.1624], ["Ga", 0.5, 0.8333, 0.1624], ["Ga", 0.5, 0.3333, 0.1624], ["Ga", 0.6667, 0.6667, 0.1624], ["Ga", 0.8333, 1.0, 0.1624], ["Ga", 0.6667, 0.1667, 0.1624], ["Ga", 0.8333, 0.5, 0.1624], ["Ga", 0.0, 0.8333, 0.1624], ["Ga", 1.0, 0.3333, 0.1624], ["N", 0.0, 0.5, 0.1757], ["N", 0.1667, 0.8333, 0.1757], ["N", 0.0, 0.0, 0.1757], ["N", 0.1667, 0.3333, 0.1757], ["N", 0.3333, 0.6667, 0.1757], ["N", 0.3333, 0.1667, 0.1757], ["N", 0.5, 0.5, 0.1757], ["N", 0.6667, 0.8333, 0.1757], ["N", 0.5, 0.0, 0.1757], ["N", 0.6667, 0.3333, 0.1757], ["N", 0.8333, 0.6667, 0.1757], ["N", 0.8333, 0.1667, 0.1757], ["Ga", 0.0, 0.5, 0.2165], ["Ga", 0.1667, 0.8333, 0.2165], ["Ga", 0.0, 0.0, 0.2165], ["Ga", 0.1667, 0.3333, 0.2165], ["Ga", 0.3333, 0.6667, 0.2165], ["Ga", 0.3333, 0.1667, 0.2165], ["Ga", 0.5, 0.5, 0.2165], ["Ga", 0.6667, 0.8333, 0.2165], ["Ga", 0.5, 0.0, 0.2165], ["Ga", 0.6667, 0.3333, 0.2165], ["Ga", 0.8333, 0.6667, 0.2165], ["Ga", 0.8333, 0.1667, 0.2165], ["N", 0.1667, 0.6667, 0.2299], ["N", 0.3333, 1.0, 0.2299], ["N", 0.1667, 0.1667, 0.2299], ["N", 0.3333, 0.5, 0.2299], ["N", 0.5, 0.8333, 0.2299], ["N", 0.5, 0.3333, 0.2299], ["N", 0.6667, 0.6667, 0.2299], ["N", 0.8333, 1.0, 0.2299], ["N", 0.6667, 0.1667, 0.2299], ["N", 0.8333, 0.5, 0.2299], ["N", 0.0, 0.8333, 0.2299], ["N", 1.0, 0.3333, 0.2299], ["H", 0.3333, 1.0, 0.2511], ["H", 0.1667, 0.1667, 0.2511], ["H", 0.3333, 0.5, 0.2511], ["H", 0.5, 0.8333, 0.2511], ["H", 0.6667, 0.6667, 0.2511], ["H", 0.6667, 0.1667, 0.2511], ["H", 0.8333, 0.5, 0.2511], ["H", 0.0, 0.8333, 0.2511], ["H", 1.0, 0.3333, 0.2511], ["O", 0.7997, 0.7861, 0.7479], ["O", 0.6614, 0.8286, 0.6239], ["O", 0.0416, 0.2854, 0.7835], ["O", 0.9915, 0.3199, 0.6621], ["O", 0.1575, 0.2139, 0.6699], ["O", 0.3413, 0.6806, 0.6197], ["Mg", 0.0371, 0.3312, 0.8751], ["O", 0.4577, 0.4846, 0.7083], ["O", 0.0084, 0.2647, 0.9223], ["O", 0.3772, 0.6844, 0.8551], ["O", 0.674, 0.7012, 0.796], ["Si", 0.3315, 0.3233, 0.87], ["O", 0.6101, 0.2988, 0.6237], ["O", 0.2439, 0.4316, 0.744], ["O", 0.4947, 0.6739, 0.7451], ["O", 0.5565, 0.2723, 0.7264], ["O", 0.7775, 0.39, 0.759], ["O", 0.1961, 0.8551, 0.9625], ["O", 0.1184, 0.3272, 0.9664], ["Si", 0.2126, 0.3671, 0.7761], ["O", 0.342, 0.7829, 0.6659], ["Si", 0.1406, 0.3328, 0.6534], ["O", 0.8996, 0.8913, 0.8519], ["O", 0.9641, 0.0023, 0.6196], ["O", 0.1009, 0.9518, 0.6553], ["O", 0.0328, 0.8802, 0.8948], ["O", 0.5264, 0.2539, 0.7816], ["O", 0.0864, 0.0352, 0.7447], ["O", 0.9991, 0.4785, 0.9546], ["Si", 0.6618, 0.0613, 0.8913], ["Mg", 0.6688, 0.3074, 0.6917], ["O", 0.2002, 0.9885, 0.8098], ["Si", 0.3789, 0.5483, 0.7259], ["O", 0.2925, 0.9964, 0.9161], ["Si", 0.738, 0.6588, 0.7693], ["Mg", 0.4616, 0.0628, 0.7214], ["O", 0.81, 0.2091, 0.8814], ["Mg", 0.8419, 0.8154, 0.7078], ["O", 0.7121, 0.3738, 0.8661], ["O", 0.6954, 0.8328, 0.9592], ["Si", 0.9653, 0.4522, 0.6585], ["Mg", 0.003, 0.942, 0.8185], ["O", 0.6166, 0.1693, 0.9074], ["O", 0.3088, 0.6252, 0.7088], ["Si", 0.6506, 0.4831, 0.86], ["O", 0.2455, 0.9469, 0.862], ["Si", 0.4774, 0.8419, 0.8431], ["O", 0.1497, 0.3125, 0.621], ["Si", 0.8438, 0.4727, 0.9487], ["O", 0.6804, 0.9848, 0.9186], ["Si", 0.414, 0.6075, 0.9472], ["O", 0.0303, 0.8268, 0.7098], ["Si", 0.6136, 0.352, 0.7555], ["O", 0.6229, 0.4522, 0.8275], ["O", 0.0619, 0.3849, 0.8359], ["O", 0.8453, 0.4434, 0.6785], ["Si", 0.4985, 0.3297, 0.6391], ["O", 0.8496, 0.6098, 0.9608], ["O", 0.2834, 0.9822, 0.7416], ["O", 0.5096, 0.7016, 0.92], ["O", 0.6191, 0.5027, 0.759], ["O", 0.7798, 0.8255, 0.9048], ["O", 0.6301, 0.8977, 0.6763], ["Si", 0.9728, 0.3493, 0.8067], ["O", 0.2734, 0.5112, 0.7938], ["Mg", 0.8913, 0.9943, 0.754], ["O", 0.2059, 0.8232, 0.6224], ["Si", 0.3228, 0.0027, 0.8316], ["Mg", 0.1942, 0.6107, 0.7671], ["O", 0.582, 0.6464, 0.6663], ["O", 0.5316, 0.9214, 0.7269], ["O", 0.8903, 0.7302, 0.6248], ["Si", 0.9179, 0.5332, 0.7675], ["Si", 0.9891, 0.185, 0.9528], ["O", 0.817, 0.4333, 0.9158], ["Si", 0.2159, 0.1065, 0.6659], ["O", 0.3885, 0.8989, 0.8265], ["O", 0.0, 0.0504, 0.9603], ["O", 0.0275, 0.594, 0.7423], ["O", 0.0941, 0.5875, 0.6763], ["Si", 0.7008, 0.8595, 0.7996], ["O", 0.4708, 0.5147, 0.9615], ["Mg", 0.9593, 0.6219, 0.7037], ["Si", 0.6678, 0.9951, 0.7039], ["Si", 0.6709, 0.8074, 0.6561], ["O", 0.6374, 0.9055, 0.7736], ["O", 0.8369, 0.1615, 0.9642], ["O", 0.3537, 0.1803, 0.6454], ["Si", 0.4971, 0.8185, 0.7542], ["O", 0.5559, 0.9531, 0.8698], ["O", 0.0096, 0.5037, 0.7914], ["Mg", 0.254, 0.0868, 0.7717], ["O", 0.562, 0.3924, 0.6706], ["Mg", 0.6436, 0.2725, 0.8167], ["O", 0.7443, 0.606, 0.7016], ["O", 0.2479, 0.4031, 0.8801], ["Mg", 0.6606, 0.1383, 0.9476], ["O", 0.7721, 0.6344, 0.8728], ["O", 0.319, 0.3374, 0.8371], ["O", 0.9658, 0.4822, 0.6257], ["Si", 0.091, 0.4383, 0.9302], ["O", 0.32, 0.1388, 0.9626], ["O", 0.2629, 0.5196, 0.9314], ["Si", 0.7468, 0.3138, 0.8926], ["O", 0.8701, 0.6395, 0.7806], ["O", 0.3558, 0.7863, 0.7681], ["O", 0.8099, 0.2621, 0.8122], ["Mg", 0.2721, 0.4915, 0.8335], ["Mg", 0.3029, 0.594, 0.8913], ["O", 0.0827, 0.4968, 0.8997], ["O", 0.8025, 0.9993, 0.7181], ["O", 0.7165, 0.3317, 0.9634], ["Si", 0.1992, 0.9973, 0.8895], ["Si", 0.8732, 0.8067, 0.8799], ["O", 0.2812, 0.2715, 0.7815], ["Si", 0.2573, 0.623, 0.6772], ["O", 0.2457, 0.1636, 0.8837], ["O", 0.2588, 0.4898, 0.6633], ["O", 0.4808, 0.9641, 0.6237], ["Si", 0.6725, 0.8315, 0.9263], ["O", 0.8362, 0.857, 0.6652], ["O", 0.2563, 0.0761, 0.6968], ["O", 0.4686, 0.4372, 0.6222], ["O", 0.3884, 0.7084, 0.9669], ["O", 0.4718, 0.0185, 0.961], ["Si", 0.5926, 0.5377, 0.6874], ["Si", 0.3437, 0.8178, 0.6325], ["Si", 0.95, 0.8807, 0.6399], ["O", 0.4498, 0.1607, 0.8323], ["O", 0.6434, 0.1244, 0.6972], ["O", 0.6122, 0.8571, 0.8269], ["Si", 0.1546, 0.9708, 0.7227], ["Mg", 0.4358, 0.3223, 0.8094], ["O", 0.8685, 0.9658, 0.7966], ["Si", 0.316, 0.0014, 0.9497], ["O", 0.5016, 0.4167, 0.8781]]}, "structure_after_r2scan": {"lattice_angstrom": [[9.567, 5.524, 0.0], [-9.567, 5.524, 0.0], [0.0, 0.0, 47.981]], "sites_fractional": [["Ga", 0.9977, 0.502, 0.5882], ["Ga", 0.1686, 0.8314, 0.5859], ["Ga", 0.9982, 0.0019, 0.5832], ["Ga", 0.169, 0.337, 0.5845], ["Ga", 0.3331, 0.6667, 0.5829], ["Ga", 0.3338, 0.1668, 0.5791], ["Ga", 0.4984, 0.4977, 0.5858], ["Ga", 0.6624, 0.8314, 0.5863], ["Ga", 0.5006, 0.9983, 0.5862], ["Ga", 0.6637, 0.3346, 0.587], ["Ga", 0.8414, 0.6773, 0.5881], ["Ga", 0.8345, 0.1664, 0.579], ["N", 0.1609, 0.6618, 0.5711], ["N", 0.3354, 0.0009, 0.5712], ["N", 0.1671, 0.1687, 0.5709], ["N", 0.3354, 0.5003, 0.571], ["N", 0.5023, 0.8355, 0.5704], ["N", 0.5004, 0.3332, 0.5703], ["N", 0.6684, 0.6662, 0.5733], ["N", 0.8281, 0.9977, 0.5702], ["N", 0.6667, 0.1687, 0.5728], ["N", 0.831, 0.5031, 0.5739], ["N", 0.0062, 0.8379, 0.5712], ["N", 0.9995, 0.3365, 0.5718], ["Ga", 0.1651, 0.6655, 0.5311], ["Ga", 0.3332, 0.9983, 0.5305], ["Ga", 0.166, 0.1669, 0.5301], ["Ga", 0.3345, 0.5005, 0.5308], ["Ga", 0.501, 0.8338, 0.5307], ["Ga", 0.5013, 0.3348, 0.5301], ["Ga", 0.6675, 0.6667, 0.5321], ["Ga", 0.8316, 0.998, 0.5299], ["Ga", 0.6647, 0.1668, 0.531], ["Ga", 0.8335, 0.5014, 0.5325], ["Ga", 0.0009, 0.8328, 0.5311], ["Ga", 0.0012, 0.3361, 0.5307], ["N", 0.0, 0.5, 0.5173], ["N", 0.1667, 0.8333, 0.5173], ["N", 0.0, 0.0, 0.5173], ["N", 0.1667, 0.3333, 0.5173], ["N", 0.3333, 0.6667, 0.5173], ["N", 0.3333, 0.1667, 0.5173], ["N", 0.5, 0.5, 0.5173], ["N", 0.6667, 0.8333, 0.5173], ["N", 0.5, 0.0, 0.5173], ["N", 0.6667, 0.3333, 0.5173], ["N", 0.8333, 0.6667, 0.5173], ["N", 0.8333, 0.1667, 0.5173], ["Ga", 0.0, 0.5, 0.4765], ["Ga", 0.1667, 0.8333, 0.4765], ["Ga", 0.0, 0.0, 0.4765], ["Ga", 0.1667, 0.3333, 0.4765], ["Ga", 0.3333, 0.6667, 0.4765], ["Ga", 0.3333, 0.1667, 0.4765], ["Ga", 0.5, 0.5, 0.4765], ["Ga", 0.6667, 0.8333, 0.4765], ["Ga", 0.5, 0.0, 0.4765], ["Ga", 0.6667, 0.3333, 0.4765], ["Ga", 0.8333, 0.6667, 0.4765], ["Ga", 0.8333, 0.1667, 0.4765], ["N", 0.1667, 0.6667, 0.4632], ["N", 0.3333, 1.0, 0.4632], ["N", 0.1667, 0.1667, 0.4632], ["N", 0.3333, 0.5, 0.4632], ["N", 0.5, 0.8333, 0.4632], ["N", 0.5, 0.3333, 0.4632], ["N", 0.6667, 0.6667, 0.4632], ["N", 0.8333, 1.0, 0.4632], ["N", 0.6667, 0.1667, 0.4632], ["N", 0.8333, 0.5, 0.4632], ["N", 0.0, 0.8333, 0.4632], ["N", 1.0, 0.3333, 0.4632], ["Ga", 0.1667, 0.6667, 0.4224], ["Ga", 0.3333, 1.0, 0.4224], ["Ga", 0.1667, 0.1667, 0.4224], ["Ga", 0.3333, 0.5, 0.4224], ["Ga", 0.5, 0.8333, 0.4224], ["Ga", 0.5, 0.3333, 0.4224], ["Ga", 0.6667, 0.6667, 0.4224], ["Ga", 0.8333, 1.0, 0.4224], ["Ga", 0.6667, 0.1667, 0.4224], ["Ga", 0.8333, 0.5, 0.4224], ["Ga", 0.0, 0.8333, 0.4224], ["Ga", 1.0, 0.3333, 0.4224], ["N", 0.0, 0.5, 0.409], ["N", 0.1667, 0.8333, 0.409], ["N", 0.0, 0.0, 0.409], ["N", 0.1667, 0.3333, 0.409], ["N", 0.3333, 0.6667, 0.409], ["N", 0.3333, 0.1667, 0.409], ["N", 0.5, 0.5, 0.409], ["N", 0.6667, 0.8333, 0.409], ["N", 0.5, 0.0, 0.409], ["N", 0.6667, 0.3333, 0.409], ["N", 0.8333, 0.6667, 0.409], ["N", 0.8333, 0.1667, 0.409], ["Ga", 0.0, 0.5, 0.3682], ["Ga", 0.1667, 0.8333, 0.3682], ["Ga", 0.0, 0.0, 0.3682], ["Ga", 0.1667, 0.3333, 0.3682], ["Ga", 0.3333, 0.6667, 0.3682], ["Ga", 0.3333, 0.1667, 0.3682], ["Ga", 0.5, 0.5, 0.3682], ["Ga", 0.6667, 0.8333, 0.3682], ["Ga", 0.5, 0.0, 0.3682], ["Ga", 0.6667, 0.3333, 0.3682], ["Ga", 0.8333, 0.6667, 0.3682], ["Ga", 0.8333, 0.1667, 0.3682], ["N", 0.1667, 0.6667, 0.3549], ["N", 0.3333, 1.0, 0.3549], ["N", 0.1667, 0.1667, 0.3549], ["N", 0.3333, 0.5, 0.3549], ["N", 0.5, 0.8333, 0.3549], ["N", 0.5, 0.3333, 0.3549], ["N", 0.6667, 0.6667, 0.3549], ["N", 0.8333, 1.0, 0.3549], ["N", 0.6667, 0.1667, 0.3549], ["N", 0.8333, 0.5, 0.3549], ["N", 0.0, 0.8333, 0.3549], ["N", 1.0, 0.3333, 0.3549], ["H", 0.3333, 1.0, 0.3336], ["H", 0.1667, 0.1667, 0.3336], ["H", 0.3333, 0.5, 0.3336], ["H", 0.5, 0.8333, 0.3336], ["H", 0.6667, 0.6667, 0.3336], ["H", 0.6667, 0.1667, 0.3336], ["H", 0.8333, 0.5, 0.3336], ["H", 0.0, 0.8333, 0.3336], ["H", 1.0, 0.3333, 0.3336], ["Ga", 0.0045, 0.4977, 0.001], ["Ga", 0.1674, 0.8353, 0.9995], ["Ga", 0.0015, 0.0045, 0.998], ["Ga", 0.1669, 0.3357, 0.0026], ["Ga", 0.3396, 0.6729, 0.0024], ["Ga", 0.3325, 0.1663, 0.9998], ["Ga", 0.4992, 0.5024, 0.9989], ["Ga", 0.6704, 0.8347, 0.9978], ["Ga", 0.4908, 0.9965, 0.0003], ["Ga", 0.6697, 0.3339, 0.0011], ["Ga", 0.8356, 0.6619, 0.9975], ["Ga", 0.8307, 0.1639, 0.0032], ["N", 0.1669, 0.6669, 0.0128], ["N", 0.331, 1.0, 0.0149], ["N", 0.1675, 0.1683, 0.0135], ["N", 0.3334, 0.5012, 0.0142], ["N", 0.5085, 0.8408, 0.0139], ["N", 0.5023, 0.3362, 0.012], ["N", 0.6705, 0.6668, 0.0115], ["N", 0.8342, 0.9979, 0.0136], ["N", 0.6619, 0.1631, 0.0133], ["N", 0.8383, 0.4997, 0.0138], ["N", 0.9978, 0.8342, 0.011], ["N", 0.9973, 0.3325, 0.0151], ["Ga", 0.1665, 0.667, 0.0541], ["Ga", 0.3332, 0.0, 0.0546], ["Ga", 0.1665, 0.166, 0.054], ["Ga", 0.3338, 0.5, 0.0546], ["Ga", 0.5027, 0.8356, 0.0542], ["Ga", 0.4998, 0.3338, 0.0535], ["Ga", 0.6677, 0.6671, 0.053], ["Ga", 0.8334, 0.9984, 0.054], ["Ga", 0.6652, 0.1656, 0.0543], ["Ga", 0.8343, 0.5006, 0.0543], ["Ga", 0.9992, 0.8336, 0.0529], ["Ga", 0.9996, 0.3337, 0.0552], ["N", 0.0, 0.5, 0.0675], ["N", 0.1667, 0.8333, 0.0675], ["N", 0.0, 0.0, 0.0675], ["N", 0.1667, 0.3333, 0.0675], ["N", 0.3333, 0.6667, 0.0675], ["N", 0.3333, 0.1667, 0.0675], ["N", 0.5, 0.5, 0.0675], ["N", 0.6667, 0.8333, 0.0675], ["N", 0.5, 0.0, 0.0675], ["N", 0.6667, 0.3333, 0.0675], ["N", 0.8333, 0.6667, 0.0675], ["N", 0.8333, 0.1667, 0.0675], ["Ga", 0.0, 0.5, 0.1083], ["Ga", 0.1667, 0.8333, 0.1083], ["Ga", 0.0, 0.0, 0.1083], ["Ga", 0.1667, 0.3333, 0.1083], ["Ga", 0.3333, 0.6667, 0.1083], ["Ga", 0.3333, 0.1667, 0.1083], ["Ga", 0.5, 0.5, 0.1083], ["Ga", 0.6667, 0.8333, 0.1083], ["Ga", 0.5, 0.0, 0.1083], ["Ga", 0.6667, 0.3333, 0.1083], ["Ga", 0.8333, 0.6667, 0.1083], ["Ga", 0.8333, 0.1667, 0.1083], ["N", 0.1667, 0.6667, 0.1216], ["N", 0.3333, 1.0, 0.1216], ["N", 0.1667, 0.1667, 0.1216], ["N", 0.3333, 0.5, 0.1216], ["N", 0.5, 0.8333, 0.1216], ["N", 0.5, 0.3333, 0.1216], ["N", 0.6667, 0.6667, 0.1216], ["N", 0.8333, 1.0, 0.1216], ["N", 0.6667, 0.1667, 0.1216], ["N", 0.8333, 0.5, 0.1216], ["N", 0.0, 0.8333, 0.1216], ["N", 1.0, 0.3333, 0.1216], ["Ga", 0.1667, 0.6667, 0.1624], ["Ga", 0.3333, 1.0, 0.1624], ["Ga", 0.1667, 0.1667, 0.1624], ["Ga", 0.3333, 0.5, 0.1624], ["Ga", 0.5, 0.8333, 0.1624], ["Ga", 0.5, 0.3333, 0.1624], ["Ga", 0.6667, 0.6667, 0.1624], ["Ga", 0.8333, 1.0, 0.1624], ["Ga", 0.6667, 0.1667, 0.1624], ["Ga", 0.8333, 0.5, 0.1624], ["Ga", 0.0, 0.8333, 0.1624], ["Ga", 1.0, 0.3333, 0.1624], ["N", 0.0, 0.5, 0.1757], ["N", 0.1667, 0.8333, 0.1757], ["N", 0.0, 0.0, 0.1757], ["N", 0.1667, 0.3333, 0.1757], ["N", 0.3333, 0.6667, 0.1757], ["N", 0.3333, 0.1667, 0.1757], ["N", 0.5, 0.5, 0.1757], ["N", 0.6667, 0.8333, 0.1757], ["N", 0.5, 0.0, 0.1757], ["N", 0.6667, 0.3333, 0.1757], ["N", 0.8333, 0.6667, 0.1757], ["N", 0.8333, 0.1667, 0.1757], ["Ga", 0.0, 0.5, 0.2165], ["Ga", 0.1667, 0.8333, 0.2165], ["Ga", 0.0, 0.0, 0.2165], ["Ga", 0.1667, 0.3333, 0.2165], ["Ga", 0.3333, 0.6667, 0.2165], ["Ga", 0.3333, 0.1667, 0.2165], ["Ga", 0.5, 0.5, 0.2165], ["Ga", 0.6667, 0.8333, 0.2165], ["Ga", 0.5, 0.0, 0.2165], ["Ga", 0.6667, 0.3333, 0.2165], ["Ga", 0.8333, 0.6667, 0.2165], ["Ga", 0.8333, 0.1667, 0.2165], ["N", 0.1667, 0.6667, 0.2299], ["N", 0.3333, 1.0, 0.2299], ["N", 0.1667, 0.1667, 0.2299], ["N", 0.3333, 0.5, 0.2299], ["N", 0.5, 0.8333, 0.2299], ["N", 0.5, 0.3333, 0.2299], ["N", 0.6667, 0.6667, 0.2299], ["N", 0.8333, 1.0, 0.2299], ["N", 0.6667, 0.1667, 0.2299], ["N", 0.8333, 0.5, 0.2299], ["N", 0.0, 0.8333, 0.2299], ["N", 1.0, 0.3333, 0.2299], ["H", 0.3333, 1.0, 0.2511], ["H", 0.1667, 0.1667, 0.2511], ["H", 0.3333, 0.5, 0.2511], ["H", 0.5, 0.8333, 0.2511], ["H", 0.6667, 0.6667, 0.2511], ["H", 0.6667, 0.1667, 0.2511], ["H", 0.8333, 0.5, 0.2511], ["H", 0.0, 0.8333, 0.2511], ["H", 1.0, 0.3333, 0.2511], ["O", 0.8099, 0.7903, 0.7488], ["O", 0.6583, 0.8269, 0.6238], ["O", 0.0503, 0.2915, 0.7852], ["O", 0.9951, 0.329, 0.6623], ["O", 0.161, 0.2234, 0.6696], ["O", 0.3398, 0.6863, 0.6197], ["Mg", 0.0396, 0.3361, 0.8761], ["O", 0.4546, 0.4856, 0.7084], ["O", 0.0074, 0.2608, 0.922], ["O", 0.3809, 0.69, 0.8559], ["O", 0.6828, 0.7082, 0.7969], ["Si", 0.3353, 0.3276, 0.8707], ["O", 0.6118, 0.3046, 0.6236], ["O", 0.2467, 0.4437, 0.7454], ["O", 0.5022, 0.6792, 0.7447], ["O", 0.5629, 0.2784, 0.7273], ["O", 0.7886, 0.3991, 0.7579], ["O", 0.1962, 0.8583, 0.9624], ["O", 0.1151, 0.3294, 0.9653], ["Si", 0.2204, 0.3745, 0.7773], ["O", 0.3447, 0.7905, 0.666], ["Si", 0.1439, 0.3424, 0.6534], ["O", 0.9053, 0.9006, 0.8531], ["O", 0.9586, 0.0057, 0.6192], ["O", 0.1029, 0.9621, 0.6541], ["O", 0.0376, 0.8855, 0.8957], ["O", 0.5411, 0.2644, 0.7827], ["O", 0.0908, 0.0423, 0.7442], ["O", 0.0005, 0.4793, 0.9563], ["Si", 0.6628, 0.0665, 0.8912], ["Mg", 0.6738, 0.3131, 0.6924], ["O", 0.2058, 0.9958, 0.8099], ["Si", 0.3815, 0.5542, 0.7264], ["O", 0.2981, 0.9995, 0.9161], ["Si", 0.7469, 0.6641, 0.7704], ["Mg", 0.4732, 0.0694, 0.7235], ["O", 0.8111, 0.2144, 0.8814], ["Mg", 0.8439, 0.8205, 0.7084], ["O", 0.7163, 0.3821, 0.8666], ["O", 0.6966, 0.8397, 0.9596], ["Si", 0.9687, 0.4612, 0.6586], ["Mg", 0.0095, 0.9501, 0.8197], ["O", 0.6163, 0.1741, 0.9072], ["O", 0.3128, 0.6315, 0.7089], ["Si", 0.6536, 0.4912, 0.8607], ["O", 0.2468, 0.9528, 0.8621], ["Si", 0.4795, 0.8461, 0.8431], ["O", 0.1513, 0.3209, 0.621], ["Si", 0.8462, 0.4746, 0.949], ["O", 0.6794, 0.9894, 0.9186], ["Si", 0.4199, 0.6096, 0.947], ["O", 0.0348, 0.8346, 0.7091], ["Si", 0.6237, 0.3601, 0.7562], ["O", 0.6262, 0.4605, 0.8282], ["O", 0.0668, 0.3928, 0.8371], ["O", 0.848, 0.4518, 0.6784], ["Si", 0.501, 0.3361, 0.6393], ["O", 0.8509, 0.6115, 0.9609], ["O", 0.2884, 0.9897, 0.7409], ["O", 0.5146, 0.706, 0.9201], ["O", 0.6274, 0.5098, 0.7595], ["O", 0.7863, 0.8359, 0.9057], ["O", 0.631, 0.903, 0.6757], ["Si", 0.9796, 0.3561, 0.8077], ["O", 0.2837, 0.5173, 0.7953], ["Mg", 0.8953, 0.9974, 0.7543], ["O", 0.2065, 0.8291, 0.6224], ["Si", 0.3272, 0.0087, 0.8319], ["Mg", 0.2033, 0.6151, 0.767], ["O", 0.5818, 0.6492, 0.6667], ["O", 0.5379, 0.9247, 0.7269], ["O", 0.8925, 0.737, 0.6243], ["Si", 0.9274, 0.5404, 0.7678], ["Si", 0.986, 0.1814, 0.9523], ["O", 0.822, 0.4354, 0.9163], ["Si", 0.2176, 0.1148, 0.6654], ["O", 0.3889, 0.9016, 0.8267], ["O", 0.0025, 0.0511, 0.9605], ["O", 0.0375, 0.6047, 0.7427], ["O", 0.0978, 0.5959, 0.6764], ["Si", 0.7076, 0.8657, 0.8], ["O", 0.4792, 0.5197, 0.9615], ["Mg", 0.9653, 0.63, 0.7044], ["Si", 0.6728, 0.9979, 0.7039], ["Si", 0.6709, 0.8099, 0.6562], ["O", 0.6472, 0.9102, 0.7733], ["O", 0.8354, 0.1599, 0.964], ["O", 0.3534, 0.1869, 0.6442], ["Si", 0.5053, 0.8232, 0.7545], ["O", 0.5585, 0.9596, 0.8696], ["O", 0.0182, 0.5083, 0.7914], ["Mg", 0.2527, 0.09, 0.7714], ["O", 0.5626, 0.3963, 0.6709], ["Mg", 0.651, 0.2803, 0.818], ["O", 0.7436, 0.6107, 0.702], ["O", 0.2516, 0.4093, 0.8799], ["Mg", 0.6602, 0.14, 0.9471], ["O", 0.7756, 0.6424, 0.8737], ["O", 0.3217, 0.3367, 0.8376], ["O", 0.9682, 0.4893, 0.6257], ["Si", 0.0972, 0.434, 0.9322], ["O", 0.3219, 0.1415, 0.9625], ["O", 0.2698, 0.5144, 0.9316], ["Si", 0.748, 0.3185, 0.8928], ["O", 0.8772, 0.6427, 0.7819], ["O", 0.3647, 0.7918, 0.7685], ["O", 0.8166, 0.2697, 0.8128], ["Mg", 0.2771, 0.4943, 0.8349], ["Mg", 0.301, 0.598, 0.8918], ["O", 0.0866, 0.4979, 0.9023], ["O", 0.8051, 0.995, 0.7175], ["O", 0.718, 0.3332, 0.9634], ["Si", 0.2033, 0.003, 0.8899], ["Si", 0.8783, 0.8139, 0.8808], ["O", 0.2906, 0.2791, 0.781], ["Si", 0.2609, 0.6311, 0.6775], ["O", 0.2494, 0.1692, 0.8849], ["O", 0.2626, 0.4996, 0.663], ["O", 0.4815, 0.9696, 0.6234], ["Si", 0.6751, 0.8378, 0.9266], ["O", 0.8363, 0.86, 0.665], ["O", 0.2569, 0.0846, 0.6962], ["O", 0.4729, 0.4443, 0.6222], ["O", 0.3876, 0.7072, 0.9664], ["O", 0.4725, 0.0195, 0.961], ["Si", 0.5919, 0.5409, 0.6881], ["Si", 0.3443, 0.8242, 0.6328], ["Si", 0.9496, 0.8865, 0.6398], ["O", 0.4559, 0.1655, 0.8331], ["O", 0.6537, 0.1314, 0.6981], ["O", 0.614, 0.862, 0.8267], ["Si", 0.1593, 0.9789, 0.7221], ["Mg", 0.4413, 0.3264, 0.8097], ["O", 0.8751, 0.9731, 0.7975], ["Si", 0.3177, 0.0039, 0.9496], ["O", 0.5049, 0.423, 0.8788]]}, "definitions": "The barrier for holes is the channel's valence edge less the insulator's, and that for electrons is the insulator's conduction edge less the channel's. By our own rule, the glass's valence edge passes over one filled level for every 20 anions, which in oxides usually puts it 0.2 to 0.7 eV under the highest, and with nitrogen can put it further. Its conduction edge passes over up to as many empty levels that are spread over fewer than ten atoms.", "run_times": ["r²SCAN and HSE06 on the channel's crystal (4 atoms): 11 s on 16 vCPUs (Intel Xeon).", "melt, quench and vibrations of the glass with PET-MAD, 6 runs (119 atoms): 2,478 to 2,575 s each on 4 vCPUs (AMD EPYC).", "r²SCAN relaxation of the glass in the DFT code, 6 runs (119 atoms): 84 to 289 s each on 16 vCPUs (AMD EPYC).", "levels of the glass in the DFT code, once with HSE06 and twice with dielectric-dependent PBE0, 6 runs (119 atoms): 257 to 471 s each on 16 vCPUs (AMD EPYC, Intel Xeon).", "melt and quench of the insulator on the channel with PET-MAD, 10 runs (304 atoms): 686 to 1,648 s each on 16 vCPUs (AMD EPYC, Intel Xeon).", "r²SCAN relaxation of the stack in the DFT code, 10 runs (394 atoms): 387 to 840 s each on 16 vCPUs (Intel Xeon)."]}